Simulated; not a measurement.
{"formula": "Co4Ga3Sn", "space_group": "R-3m", "property": "electric field gradients and quadrupole couplings", "method": {"name": "r²SCAN", "program": "dft", "known_error": "In our tests on 74 crystals, none a known magnet or with a U, 83 quadrupole couplings lay typically 10% from the measured ones, but small ones can be far off, and in four salts with nearly degenerate d orbitals Fe's Mössbauer splittings were mostly 1.6 to 3 times too large."}, "notes": ["The gradients are for atoms at rest. Vzz is the tensor's principal value of largest size. A coupling is the size of eQVzz/h, for the isotope's tabulated quadrupole moment Q (Stone, IAEA, INDC(NDS)-0833, 2021). A site's number counts its element's sites in the structure's order.", "Spin–orbit coupling is left out, which can move the gradients at and beside Sn. In our tests it moved some heavy elements' by next to nothing, and Bi's in Bi₂Se₃ by over half.", "The gradients are those of the magnetic state, whose order, uneven filling of the orbitals or slight distortion can give a site a gradient or an asymmetry that the structure's symmetry forbids. Where it makes a site's atoms differ, the largest is given. An NQR line leaves out the hyperfine field of that order, which would split it.", "The remaining notes are on the crystal's structure and ground state.", "r²SCAN puts the magnetic metals Cr, Fe and Co too low in energy beside many of their compounds, so one that has been made can seem unstable, most of all where that element is among its competing phases. r²SCAN puts grey tin, the reference for Sn, about 0.1 eV per atom too far below white tin, the metal (against the real difference in Mehl et al., arXiv:2010.07168). So a metal's formation energy can be about 0.1 eV too high for each Sn atom, as our fit to measured intermetallics also finds, with a wide scatter. That changes its energy above the hull only where elemental Sn is a competing phase.", "r²SCAN can give a metal moments that are too large, or that the real one lacks, and can choose the wrong order."], "caution": "Some of these results are doubtful; see the notes after them.", "structure": {"cell": {"a": 4.119, "c": 20.573}, "sites": [["Co", "6c", 0, 0, 0.1196], ["Co", "6c", 0, 0, 0.3725], ["Ga", "3a", 0, 0, 0], ["Ga", "6c", 0, 0, 0.2536], ["Sn", "3b", 0, 0, 0.5]], "relaxed_in": "r²SCAN", "starting_structure": "a calculated one from the Alexandria database"}, "values": {"sites": {"Co1": {"Vzz_1e21_V_per_m2": 0.71, "asymmetry": 0.0, "isotope": "59Co", "quadrupole_coupling_size_MHz": 7.22, "highest_NQR_line_MHz": 1.55}, "Co2": {"Vzz_1e21_V_per_m2": 0.09, "asymmetry": 0.0, "isotope": "59Co", "quadrupole_coupling_size_MHz": 0.879, "highest_NQR_line_MHz": 0.188}, "Ga1": {"Vzz_1e21_V_per_m2": -0.38, "asymmetry": 0.0, "Vzz_axis": "along c (towards a neighbouring Co)", "isotope": "69Ga", "quadrupole_coupling_size_MHz": 1.59, "highest_NQR_line_MHz": 0.795}, "Ga2": {"Vzz_1e21_V_per_m2": 1.9, "asymmetry": 0.0, "Vzz_axis": "along c (towards a neighbouring Co)", "isotope": "69Ga", "quadrupole_coupling_size_MHz": 7.86, "highest_NQR_line_MHz": 3.93}, "Sn": {"Vzz_1e21_V_per_m2": 1.07, "asymmetry": 0.0}}}, "ground_state": {"method": "r²SCAN", "program": "dft", "energy_above_hull_meV_per_atom": 96, "magnetic_order": "antiferromagnetic", "kind_of_order_is_decided_in_this_method": false}, "notes_on_the_results": {"notes": ["By Löwdin's projections, Ga1's p orbital along the axis of Vzz holds 0.82 electrons, and the two across it 0.82 each on average; Ga2's p orbital along the axis of Vzz holds 0.80 electrons, and the two across it 0.83 each on average. These counts move charge from anions to cations, so they compare only between sites with like neighbours, and to about 0.03 electron. In our tests an imbalance of under 0.2 electron followed the gradient poorly.", "At Co1, Co2 and Sn, a coarser mesh of k-points may change the gradient by up to a quarter, or by 0.04 × 10²¹ V/m² where it is small.", "The remaining notes are on the crystal's structure and ground state.", "The magnetic order is undecided, since the lowest states are too close to rank with confidence."]}, "run_times": {"this_property": ["r²SCAN single point with electric field gradients, 2 runs (16 atoms, spin-polarised): 28 s (432 k-points) and 41 s (1,024 k-points) on 16 vCPUs (AMD EPYC).", "r²SCAN single point (16 atoms, 432 k-points, spin-polarised): 28 s on 16 vCPUs (AMD EPYC).", "Together these used 26 vCPU-minutes."]}}